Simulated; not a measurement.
{"formula": "Tl3ThF7", "space_group": "Cmcm", "property": "orbital make-up of the electronic states", "method": {"name": "r²SCAN, with Löwdin's projections of the states", "program": "our DFT code", "known_error": "In our tests on 61 crystals, our DFT code and VASP agreed within 0.05 eV on a centre and 1 point on a share nine times in ten, but another choice of orbitals often changes a share by 10 to 60% of itself, and typically moves a centre by 0.1 eV, or by 0.3 for an early metal's d and 0.7 for a metal's p."}, "notes": ["Our DFT code projects the states on free atoms' orbitals, made orthogonal by Löwdin's method, and our own script averages over energy, so counts and shares are approximate.", "A shell's centre is the mean energy of the middle 80% of its filled states, over all its element's atoms, and its marks are the means around their 10% and 90% points. Its count includes its share of the bonds, so a formally empty shell has one too.", "What a shell has below the lowest energy that is counted, as in the 2s bands of N, O and F, is left out, so its count can be short.", "Energies are from the valence-band top, and states are counted down to −12 eV, or −17 for Tl 6s. A shell may have gaps between its marks, so its centre is a mean and needn't be a level. Weight in a distant band can pull a mark far out, and the centre too.", "The shares of the highest filled and the lowest empty state are means over any states that are degenerate with them. Those within 0.3 eV can differ, since a flatter band nearby can outweigh that state.", "In reality the 5f states of Th are much changed by spin–orbit coupling and by correlation, which are left out, so their figures are only a rough guide.", "The rest of the states lies in shells that aren't named, such as most elements' outer s, or in no orbital, as between the atoms. Most metals' empty p shells aren't projected on, so their neighbours' counts and shares take in part of that weight.", "The d shell of Th is wide enough to take in part of the neighbours' states, so its weight in the filled states can be too high.", "The f shell of Th is empty in the free atom, so its count is mixed in from other states, and its weight in the filled states depends much on the projection.", "These states are calculated without spin–orbit coupling, which would split Th 5f, Th 6d and Tl 6p.", "The remaining notes are on the crystal's structure and ground state.", "Without spin–orbit coupling, the gap in r²SCAN of a halide of Tl or Pb is typically about 10% too narrow.", "With spin–orbit coupling a gap in r²SCAN is usually too narrow, so it needn't be nearer the real one than the gap without."], "caution": "The crystal's structure or ground state is in some doubt; see the notes after the results.", "values": {"filled_shells": {"Tl 6s": {"electrons_per_atom": 1.8, "centre_eV": -2.49, "lower_mark_eV": -5.2, "upper_mark_eV": -0.5}, "Tl 6p": {"electrons_per_atom": 0.5, "centre_eV": -3.36, "lower_mark_eV": -5.0, "upper_mark_eV": -1.2}, "Th 6d": {"electrons_per_atom": 1.1, "centre_eV": -4.44, "lower_mark_eV": -5.2, "upper_mark_eV": -3.2}, "Th 5f": {"electrons_per_atom": 0.5, "centre_eV": -3.52, "lower_mark_eV": -4.7, "upper_mark_eV": -2.2}, "F 2p": {"electrons_per_atom": 5.5, "centre_eV": -3.22, "lower_mark_eV": -4.7, "upper_mark_eV": -2.0}}, "shares_within_0.3_eV_of_the_valence_band_top_percent": {"Tl 6s": 54, "F 2p": 38, "Tl 6p": 6, "the rest": 1}, "shares_within_0.3_eV_of_the_conduction_band_bottom_percent": {"Tl 6p": 79, "F 2p": 6, "Tl 6s": 4, "Th 6d": 1, "Th 5f": 1, "the rest": 10}, "shares_of_the_highest_filled_state_percent": {"Tl 6s": 55, "F 2p": 38, "Tl 6p": 4, "Th 6d": 1, "the rest": 1}, "shares_of_the_lowest_empty_state_percent": {"Tl 6p": 79, "Tl 6s": 6, "F 2p": 4, "Th 6d": 1, "Th 5f": 1, "the rest": 9}}, "structure": {"cell": {"a": 9.713, "b": 19.079, "c": 8.471}, "sites": [["Tl", "8f", 0, 0.1365, 0.0351], ["Tl", "8g", 0.1888, 0.9839, 0.25], ["Tl", "8g", 0.2309, 0.7577, 0.25], ["Th", "8f", 0, 0.3919, 0.5007], ["F", "4a", 0, 0, 0], ["F", "4c", 0, 0.323, 0.25], ["F", "4c", 0, 0.4514, 0.25], ["F", "4c", 0, 0.8608, 0.25], ["F", "8e", 0.3676, 0, 0], ["F", "8f", 0, 0.2766, 0.5664], ["F", "8g", 0.1281, 0.6054, 0.25], ["F", "16h", 0.2262, 0.3652, 0.0582]], "relaxed_in": "r²SCAN", "starting_structure": "a measured one from the Crystallography Open Database"}, "ground_state": {"method": "r²SCAN", "program": "our DFT code", "energy_above_hull_meV_per_atom": 0, "magnetic_order": "none"}, "notes_on_the_results": {"notes": ["The remaining notes are on the crystal's structure and ground state.", "The crystal's relaxation began in space group P2_1/m with 44 atoms in the primitive cell, and ended within 0.03 Å of the higher symmetry of space group Cmcm.", "Learned potentials relaxed some other structures of this formula and put them higher, and DFT didn't calculate them, so one may still be lower.", "The ground state's band edges weren't searched for again with spin–orbit coupling, so its gap with that may be too wide."]}, "run_times": {"this_property": ["Our DFT code, r²SCAN single point with density of states (44 atoms, 3×3×3 k-mesh, 294-point k-mesh for the density of states): 2.5 min on 16 vCPUs (AMD EPYC)."]}}